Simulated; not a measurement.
{"formula": "GaAlP2", "space_group": "P-4m2", "property": "point defect", "of": {"defect": "P on Al's site"}, "method": {"name": "HSE06 supercell at one k-point, with the atoms held where r²SCAN left them after a search in PBEsol, and corrected for its size", "program": "VASP 6.6.1, with our DFT code for the band gap and the permittivities, and pydefect 0.10.1 for the correction", "known_error": "This sort of defect wasn't checked systematically, but donors' levels deeper than 0.1 eV were 0.3 eV from measured ones on average, and anion vacancies' 0.5 eV."}, "notes": ["Charges from +2 to −4 were calculated, in a supercell of 48 atoms whose images lie 10.2 Å apart. There, at one mean-value k-point, away from Γ, VASP relaxed 23 defect structures with PBEsol, and then, with r²SCAN, the best at each charge that the defect held. A relaxation stops, often at its first step in the second functional, once it is predicted to gain under 4 meV more in the first or 8 meV in the second, and that gain is counted. One that runs out of steps may have up to 50 meV left. The size correction (after Kumagai and Oba) uses a static permittivity of 10.4 to 10.5 by axis.", "Only the nearest neighbours are listed, so longer bonds may be left out.", "The remaining notes are on the crystal's structure and ground state.", "The gap in r²SCAN is typically 20 to 30% too narrow, by our tests."], "caution": "Some of these results are doubtful; see the notes after them.", "structure": {"cell": {"a": 3.867, "c": 5.464}, "sites": [["Ga", "1a", 0, 0, 0], ["Al", "1c", 0.5, 0.5, 0.5], ["P", "2g", 0, 0.5, 0.2501]], "relaxed_in": "r²SCAN", "starting_structure": "a calculated one from the Materials Project"}, "values": {"host_band_gap_eV": 2.29, "stable_charges": [2, 1, 0, -1], "transition_levels": [{"charges": "+2/+1", "above_valence_band_eV": 1.26, "below_conduction_band_eV": 1.03}, {"charges": "+1/0", "above_valence_band_eV": 1.43, "below_conduction_band_eV": 0.86}, {"charges": "0/-1", "above_valence_band_eV": 2.26, "below_conduction_band_eV": 0.03}]}, "ground_state": {"method": "r²SCAN", "program": "our DFT code", "energy_above_hull_meV_per_atom": 4, "magnetic_order": "none"}, "notes_on_the_results": {"notes": ["VASP then ran HSE06 on five of the defect's structures and on the perfect cell, with the atoms held. Those are the states that were stable in r²SCAN or might become so, and the hybrid hasn't tested any other charge. The valence-band top is the perfect cell's highest level, moved by r²SCAN's step from its k-point to the true top, and the gap of 2.3 eV is HSE06's by our DFT code.", "As the Fermi level rises through the gap, the defect's charge goes from +2 to +1, then 0, then −1. (+2/+1) lies 1.26 eV above the valence-band top and 1.03 eV below the conduction-band bottom. (+1/0) lies 1.43 eV above the valence-band top and 0.86 eV below the conduction-band bottom. (0/−1) lies 2.26 eV above the valence-band top and 0.03 eV below the conduction-band bottom.", "Counting from the valence-band top, the study from r²SCAN's energies, in the same gap, has (+2/+1) at 1.16 eV; (+1/0) at 1.46 eV; (0/−1) at 2.17 eV.", "At a charge of +2, it has 4 P at 2.25 Å, where Al had 4 P at 2.37 Å. At a charge of +1, with one unpaired electron and 77% of the atoms' spin on four P, it has 4 P at 2.29 to 2.34 Å, where Al had 4 P at 2.37 Å. At a charge of 0, it has 3 P at 2.23 Å, where Al had 4 P at 2.37 Å (of which 1 P is now 3.51 Å away), and lies 1.2 Å off the site. At a charge of −1, with one unpaired electron and 68% of the atoms' spin on two P, it has 3 P at 2.19 to 2.47 Å, where Al had 4 P at 2.37 Å (of which 1 P is now 3.46 Å away), and lies 1.2 Å off the site.", "The charge +1 is stable by only 0.08 eV, which is within this method's error, so it may not be stable at all. The level (0/−1) lies so near the conduction-band bottom that the charge −1 may not be stable.", "Another form of this crystal is 1 meV per atom lower, so this one may be unstable to a distortion that this supercell can't hold."]}, "run_times": {"this_property": ["Our DFT code, r²SCAN single point (4 atoms, 108 k-points): 3 s on 4 vCPUs (AMD EPYC 9R45).", "Our DFT code, HSE06 single point with band energies (4 atoms, 108 k-points, bands at 1 k-point): 12 s on 16 vCPUs (Intel Xeon).", "Our DFT code, r²SCAN single point with band energies (4 atoms, 216 k-points, bands at 4 k-points): 5 s on 4 vCPUs (Intel Xeon 6975P-C).", "Our DFT code, r²SCAN DFPT Γ-point phonons, permittivity and Born charges with their ground state (4 atoms, 245 k-points, 700-point k-mesh for the density and further k-points of its own for the field's response): 22 s on 4 vCPUs (Intel Xeon 6975P-C).", "pydefect, finite-size charge corrections, 29 runs: 1 to 3 s each on 4 vCPUs, summing to 60 s.", "Its runs, timed or not, include those on the perfect crystal, and the semilocal search for the defect's structures."]}}